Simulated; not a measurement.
{"material": "amorphous Ge₀.₇Zr₀.₃O₂ on GaN", "family": "amorphous insulators on GaN and silicon carbide", "design": {"channel": "GaN", "host": "Ge", "guest": "Zr", "share": 0.3, "nitrogen": 0}, "what": "one periodic stack of amorphous Ge₀.₇Zr₀.₃O₂ and GaN(0001), with two interfaces", "formula": "Ga120Zr12Ge28H18N120O89", "method": "Quenched from the melt with the learned potential PET-MAD, and partly relaxed in r²SCAN with the channel's inner planes held. The barriers use this stack's line-up, HSE06 edges for the channel, and dielectric-dependent PBE0 edges for the vibrating glass. The channel is two mirrored halves, whose backs are capped with hydrogen and face each other across a gap.", "check_against_measurements": {"summary": "Barriers for holes were compared with 18 photoemission values from three groups, mostly of simple oxides on GaN. A change of insulator within one group's values was 0.63 eV off, against 1.03 eV for predicting no change, but among the metal oxides alone it was hardly better than predicting no change. Barriers for electrons failed the same check (1.6 eV off, no better than no change), and oxynitrides, the interface's own dipole and the other properties are unchecked.", "properties": {"barrier for holes": {"bar": "missed, with an error in a change of 0.63 eV, where 0.5 was allowed and predicting no change gives 1.03", "least_change_taken_as_resolved": "0.65 eV"}}, "failed": {"barrier for electrons": "an error in a change of 1.63 eV, against a bar of 0.50 and 1.60 for predicting no change"}}, "known_limit": "Against 12 measured cases on GaN and SiC, ten of this method's conduction edges were within about 0.8 eV, as often high as low. MgO's was about 3 eV too low, and that of an oxide of Al and Ti 1.5 eV too high. So a change in the barrier for electrons between insulators was no better than predicting none.", "caveats": ["By our own rule, a cell is partly crystallised if its cations' strongest Bragg peak is over half a perfect crystal's. Glassy ones have 0.15 to 0.4 of it, and some lie between.", "The hybrid's gaps of these glasses can miss those of real films by about 2 eV either way. Silica's is 9.9 eV against a measured 8.9 (Afanas'ev and Stesmans, 2000), and MgO's barriers on GaN are 2.3 eV for holes and 0.1 for electrons, against a measured 1.2 and 2.8 (Supardan and colleagues, 2019)."], "quench_ps": 14.1, "partly_crystallised": false, "strongest_bragg_peak_of_the_cations": 0.19, "barriers_ev": {"electrons": 1.06, "holes": 2.129}, "r2scan_gap_at_one_k_point_ev": 2.404, "largest_force_left_ev_angstrom": 0.045, "structure_from_learned_potential": {"lattice_angstrom": [[9.567, 5.524, 0.0], [-9.567, 5.524, 0.0], [0.0, 0.0, 49.4]], "sites_fractional": [["Ga", 0.0017, 0.4986, 0.5678], ["Ga", 0.1696, 0.8309, 0.5671], ["Ga", 0.9988, 0.9984, 0.5667], ["Ga", 0.1717, 0.3349, 0.5662], ["Ga", 0.3358, 0.6689, 0.568], ["Ga", 0.3307, 0.1623, 0.5694], ["Ga", 0.5017, 0.502, 0.5692], ["Ga", 0.6676, 0.8328, 0.5654], ["Ga", 0.5082, 0.0058, 0.5715], ["Ga", 0.67, 0.3334, 0.5696], ["Ga", 0.8351, 0.6672, 0.5687], ["Ga", 0.8402, 0.1666, 0.5648], ["N", 0.168, 0.6648, 0.555], ["N", 0.3399, 0.0008, 0.556], ["N", 0.1662, 0.1644, 0.555], ["N", 0.3372, 0.5028, 0.5546], ["N", 0.503, 0.8394, 0.5554], ["N", 0.4992, 0.3315, 0.5571], ["N", 0.668, 0.6649, 0.5545], ["N", 0.8346, 0.9964, 0.5534], ["N", 0.6712, 0.1683, 0.5553], ["N", 0.8345, 0.5009, 0.5559], ["N", 0.002, 0.8328, 0.5546], ["N", 0.0064, 0.3367, 0.5533], ["Ga", 0.1668, 0.6661, 0.5155], ["Ga", 0.3351, 0.0004, 0.5163], ["Ga", 0.1668, 0.1662, 0.5154], ["Ga", 0.3345, 0.501, 0.5155], ["Ga", 0.5001, 0.8351, 0.5158], ["Ga", 0.4999, 0.3332, 0.5166], ["Ga", 0.6668, 0.6657, 0.5154], ["Ga", 0.8337, 0.9993, 0.5145], ["Ga", 0.666, 0.1664, 0.5159], ["Ga", 0.8333, 0.5001, 0.5161], ["Ga", 0.9998, 0.8327, 0.5154], ["Ga", 0.0013, 0.3346, 0.5147], ["N", 0.0, 0.5, 0.5024], ["N", 0.1667, 0.8333, 0.5024], ["N", 0.0, 0.0, 0.5024], ["N", 0.1667, 0.3333, 0.5024], ["N", 0.3333, 0.6667, 0.5024], ["N", 0.3333, 0.1667, 0.5024], ["N", 0.5, 0.5, 0.5024], ["N", 0.6667, 0.8333, 0.5024], ["N", 0.5, 0.0, 0.5024], ["N", 0.6667, 0.3333, 0.5024], ["N", 0.8333, 0.6667, 0.5024], ["N", 0.8333, 0.1667, 0.5024], ["Ga", 0.0, 0.5, 0.4628], ["Ga", 0.1667, 0.8333, 0.4628], ["Ga", 0.0, 0.0, 0.4628], ["Ga", 0.1667, 0.3333, 0.4628], ["Ga", 0.3333, 0.6667, 0.4628], ["Ga", 0.3333, 0.1667, 0.4628], ["Ga", 0.5, 0.5, 0.4628], ["Ga", 0.6667, 0.8333, 0.4628], ["Ga", 0.5, 0.0, 0.4628], ["Ga", 0.6667, 0.3333, 0.4628], ["Ga", 0.8333, 0.6667, 0.4628], ["Ga", 0.8333, 0.1667, 0.4628], ["N", 0.1667, 0.6667, 0.4499], ["N", 0.3333, 1.0, 0.4499], ["N", 0.1667, 0.1667, 0.4499], ["N", 0.3333, 0.5, 0.4499], ["N", 0.5, 0.8333, 0.4499], ["N", 0.5, 0.3333, 0.4499], ["N", 0.6667, 0.6667, 0.4499], ["N", 0.8333, 1.0, 0.4499], ["N", 0.6667, 0.1667, 0.4499], ["N", 0.8333, 0.5, 0.4499], ["N", 0.0, 0.8333, 0.4499], ["N", 1.0, 0.3333, 0.4499], ["Ga", 0.1667, 0.6667, 0.4102], ["Ga", 0.3333, 1.0, 0.4102], ["Ga", 0.1667, 0.1667, 0.4102], ["Ga", 0.3333, 0.5, 0.4102], ["Ga", 0.5, 0.8333, 0.4102], ["Ga", 0.5, 0.3333, 0.4102], ["Ga", 0.6667, 0.6667, 0.4102], ["Ga", 0.8333, 1.0, 0.4102], ["Ga", 0.6667, 0.1667, 0.4102], ["Ga", 0.8333, 0.5, 0.4102], ["Ga", 0.0, 0.8333, 0.4102], ["Ga", 1.0, 0.3333, 0.4102], ["N", 0.0, 0.5, 0.3973], ["N", 0.1667, 0.8333, 0.3973], ["N", 0.0, 0.0, 0.3973], ["N", 0.1667, 0.3333, 0.3973], ["N", 0.3333, 0.6667, 0.3973], ["N", 0.3333, 0.1667, 0.3973], ["N", 0.5, 0.5, 0.3973], ["N", 0.6667, 0.8333, 0.3973], ["N", 0.5, 0.0, 0.3973], ["N", 0.6667, 0.3333, 0.3973], ["N", 0.8333, 0.6667, 0.3973], ["N", 0.8333, 0.1667, 0.3973], ["Ga", 0.0, 0.5, 0.3577], ["Ga", 0.1667, 0.8333, 0.3577], ["Ga", 0.0, 0.0, 0.3577], ["Ga", 0.1667, 0.3333, 0.3577], ["Ga", 0.3333, 0.6667, 0.3577], ["Ga", 0.3333, 0.1667, 0.3577], ["Ga", 0.5, 0.5, 0.3577], ["Ga", 0.6667, 0.8333, 0.3577], ["Ga", 0.5, 0.0, 0.3577], ["Ga", 0.6667, 0.3333, 0.3577], ["Ga", 0.8333, 0.6667, 0.3577], ["Ga", 0.8333, 0.1667, 0.3577], ["N", 0.1667, 0.6667, 0.3447], ["N", 0.3333, 1.0, 0.3447], ["N", 0.1667, 0.1667, 0.3447], ["N", 0.3333, 0.5, 0.3447], ["N", 0.5, 0.8333, 0.3447], ["N", 0.5, 0.3333, 0.3447], ["N", 0.6667, 0.6667, 0.3447], ["N", 0.8333, 1.0, 0.3447], ["N", 0.6667, 0.1667, 0.3447], ["N", 0.8333, 0.5, 0.3447], ["N", 0.0, 0.8333, 0.3447], ["N", 1.0, 0.3333, 0.3447], ["H", 0.3333, 1.0, 0.3241], ["H", 0.1667, 0.1667, 0.3241], ["H", 0.3333, 0.5, 0.3241], ["H", 0.5, 0.8333, 0.3241], ["H", 0.6667, 0.6667, 0.3241], ["H", 0.6667, 0.1667, 0.3241], ["H", 0.8333, 0.5, 0.3241], ["H", 0.0, 0.8333, 0.3241], ["H", 1.0, 0.3333, 0.3241], ["Ga", 0.0016, 0.507, 0.0026], ["Ga", 0.1689, 0.8388, 0.0027], ["Ga", 0.9994, 0.9982, 0.9988], ["Ga", 0.1658, 0.3326, 0.9997], ["Ga", 0.3344, 0.6724, 0.0003], ["Ga", 0.3324, 0.1695, 0.9993], ["Ga", 0.4963, 0.5035, 0.9986], ["Ga", 0.6667, 0.8369, 0.9991], ["Ga", 0.4958, 0.0011, 0.0004], ["Ga", 0.663, 0.3322, 0.0018], ["Ga", 0.8294, 0.6679, 0.0005], ["Ga", 0.8327, 0.1719, 0.9983], ["N", 0.168, 0.6698, 0.0144], ["N", 0.3351, 0.0081, 0.0143], ["N", 0.1643, 0.1668, 0.0126], ["N", 0.3282, 0.5007, 0.0129], ["N", 0.5016, 0.8374, 0.0131], ["N", 0.4987, 0.3379, 0.0126], ["N", 0.6635, 0.6686, 0.0127], ["N", 0.8353, 0.0058, 0.0115], ["N", 0.6671, 0.1676, 0.0134], ["N", 0.8311, 0.5013, 0.0139], ["N", 0.9966, 0.8326, 0.0133], ["N", 0.0003, 0.3362, 0.012], ["Ga", 0.1676, 0.6671, 0.0532], ["Ga", 0.3344, 0.002, 0.053], ["Ga", 0.1665, 0.1664, 0.0521], ["Ga", 0.3327, 0.4999, 0.0522], ["Ga", 0.5006, 0.834, 0.0524], ["Ga", 0.4994, 0.3341, 0.0522], ["Ga", 0.6658, 0.6666, 0.0521], ["Ga", 0.8338, 0.0009, 0.0516], ["Ga", 0.6672, 0.1665, 0.0525], ["Ga", 0.8328, 0.5004, 0.053], ["Ga", 0.9992, 0.8333, 0.0526], ["Ga", 0.0001, 0.3329, 0.0522], ["N", 0.0, 0.5, 0.0655], ["N", 0.1667, 0.8333, 0.0655], ["N", 0.0, 0.0, 0.0655], ["N", 0.1667, 0.3333, 0.0655], ["N", 0.3333, 0.6667, 0.0655], ["N", 0.3333, 0.1667, 0.0655], ["N", 0.5, 0.5, 0.0655], ["N", 0.6667, 0.8333, 0.0655], ["N", 0.5, 0.0, 0.0655], ["N", 0.6667, 0.3333, 0.0655], ["N", 0.8333, 0.6667, 0.0655], ["N", 0.8333, 0.1667, 0.0655], ["Ga", 0.0, 0.5, 0.1051], ["Ga", 0.1667, 0.8333, 0.1051], ["Ga", 0.0, 0.0, 0.1051], ["Ga", 0.1667, 0.3333, 0.1051], ["Ga", 0.3333, 0.6667, 0.1051], ["Ga", 0.3333, 0.1667, 0.1051], ["Ga", 0.5, 0.5, 0.1051], ["Ga", 0.6667, 0.8333, 0.1051], ["Ga", 0.5, 0.0, 0.1051], ["Ga", 0.6667, 0.3333, 0.1051], ["Ga", 0.8333, 0.6667, 0.1051], ["Ga", 0.8333, 0.1667, 0.1051], ["N", 0.1667, 0.6667, 0.1181], ["N", 0.3333, 1.0, 0.1181], ["N", 0.1667, 0.1667, 0.1181], ["N", 0.3333, 0.5, 0.1181], ["N", 0.5, 0.8333, 0.1181], ["N", 0.5, 0.3333, 0.1181], ["N", 0.6667, 0.6667, 0.1181], ["N", 0.8333, 1.0, 0.1181], ["N", 0.6667, 0.1667, 0.1181], ["N", 0.8333, 0.5, 0.1181], ["N", 0.0, 0.8333, 0.1181], ["N", 1.0, 0.3333, 0.1181], ["Ga", 0.1667, 0.6667, 0.1577], ["Ga", 0.3333, 1.0, 0.1577], ["Ga", 0.1667, 0.1667, 0.1577], ["Ga", 0.3333, 0.5, 0.1577], ["Ga", 0.5, 0.8333, 0.1577], ["Ga", 0.5, 0.3333, 0.1577], ["Ga", 0.6667, 0.6667, 0.1577], ["Ga", 0.8333, 1.0, 0.1577], ["Ga", 0.6667, 0.1667, 0.1577], ["Ga", 0.8333, 0.5, 0.1577], ["Ga", 0.0, 0.8333, 0.1577], ["Ga", 1.0, 0.3333, 0.1577], ["N", 0.0, 0.5, 0.1707], ["N", 0.1667, 0.8333, 0.1707], ["N", 0.0, 0.0, 0.1707], ["N", 0.1667, 0.3333, 0.1707], ["N", 0.3333, 0.6667, 0.1707], ["N", 0.3333, 0.1667, 0.1707], ["N", 0.5, 0.5, 0.1707], ["N", 0.6667, 0.8333, 0.1707], ["N", 0.5, 0.0, 0.1707], ["N", 0.6667, 0.3333, 0.1707], ["N", 0.8333, 0.6667, 0.1707], ["N", 0.8333, 0.1667, 0.1707], ["Ga", 0.0, 0.5, 0.2103], ["Ga", 0.1667, 0.8333, 0.2103], ["Ga", 0.0, 0.0, 0.2103], ["Ga", 0.1667, 0.3333, 0.2103], ["Ga", 0.3333, 0.6667, 0.2103], ["Ga", 0.3333, 0.1667, 0.2103], ["Ga", 0.5, 0.5, 0.2103], ["Ga", 0.6667, 0.8333, 0.2103], ["Ga", 0.5, 0.0, 0.2103], ["Ga", 0.6667, 0.3333, 0.2103], ["Ga", 0.8333, 0.6667, 0.2103], ["Ga", 0.8333, 0.1667, 0.2103], ["N", 0.1667, 0.6667, 0.2233], ["N", 0.3333, 1.0, 0.2233], ["N", 0.1667, 0.1667, 0.2233], ["N", 0.3333, 0.5, 0.2233], ["N", 0.5, 0.8333, 0.2233], ["N", 0.5, 0.3333, 0.2233], ["N", 0.6667, 0.6667, 0.2233], ["N", 0.8333, 1.0, 0.2233], ["N", 0.6667, 0.1667, 0.2233], ["N", 0.8333, 0.5, 0.2233], ["N", 0.0, 0.8333, 0.2233], ["N", 1.0, 0.3333, 0.2233], ["H", 0.3333, 1.0, 0.2439], ["H", 0.1667, 0.1667, 0.2439], ["H", 0.3333, 0.5, 0.2439], ["H", 0.5, 0.8333, 0.2439], ["H", 0.6667, 0.6667, 0.2439], ["H", 0.6667, 0.1667, 0.2439], ["H", 0.8333, 0.5, 0.2439], ["H", 0.0, 0.8333, 0.2439], ["H", 1.0, 0.3333, 0.2439], ["O", 0.8075, 0.2269, 0.6413], ["O", 0.6342, 0.2465, 0.8135], ["O", 0.5378, 0.0346, 0.6094], ["Ge", 0.8495, 0.1284, 0.666], ["O", 0.3409, 0.6936, 0.9634], ["O", 0.6606, 0.2077, 0.715], ["O", 0.0589, 0.3256, 0.6473], ["O", 0.6094, 0.4237, 0.695], ["Zr", 0.1925, 0.3187, 0.8793], ["O", 0.648, 0.0866, 0.767], ["O", 0.8572, 0.8832, 0.9143], ["O", 0.5988, 0.3209, 0.7613], ["Ge", 0.5138, 0.79, 0.8338], ["O", 0.0242, 0.2954, 0.9003], ["Zr", 0.9835, 0.4633, 0.8469], ["O", 0.3318, 0.7974, 0.9093], ["O", 0.4291, 0.6597, 0.807], ["O", 0.6817, 0.8367, 0.9628], ["O", 0.3483, 0.5011, 0.6511], ["O", 0.2062, 0.8519, 0.9674], ["O", 0.5785, 0.5482, 0.7447], ["O", 0.8077, 0.4089, 0.8656], ["O", 0.2856, 0.1299, 0.6061], ["O", 0.4689, 0.7405, 0.67], ["O", 0.4581, 0.5116, 0.9631], ["Zr", 0.5285, 0.5708, 0.8782], ["O", 0.9904, 0.9638, 0.6065], ["Ge", 0.0184, 0.934, 0.9297], ["O", 0.8553, 0.4483, 0.9206], ["O", 0.9058, 0.2942, 0.7856], ["O", 0.9306, 0.8168, 0.8031], ["Ge", 0.9648, 0.7373, 0.7416], ["O", 0.6024, 0.227, 0.9076], ["O", 0.3707, 0.7778, 0.8515], ["O", 0.1073, 0.599, 0.8751], ["O", 1.0, 0.4742, 0.6048], ["O", 0.9789, 0.5923, 0.8207], ["Ge", 0.4114, 0.5308, 0.7425], ["Ge", 0.5808, 0.1663, 0.7471], ["O", 0.1413, 0.1064, 0.9163], ["Ge", 0.2662, 0.93, 0.7606], ["O", 0.9332, 0.8799, 0.7491], ["O", 0.0377, 0.4312, 0.7321], ["Ge", 0.0997, 0.0668, 0.6689], ["O", 0.9149, 0.6141, 0.7667], ["O", 0.6793, 0.0001, 0.9189], ["O", 0.8969, 0.1644, 0.5993], ["Zr", 0.181, 0.7336, 0.9379], ["O", 0.503, 0.5331, 0.6057], ["Ge", 0.8252, 0.4991, 0.953], ["O", 0.1448, 0.3073, 0.9601], ["O", 0.0612, 0.8072, 0.9216], ["Ge", 0.9493, 0.0113, 0.7246], ["O", 0.8649, 0.4276, 0.684], ["Ge", 0.0055, 0.1942, 0.8312], ["O", 0.3072, 0.8302, 0.7832], ["O", 0.9404, 0.2279, 0.6944], ["Zr", 0.3141, 0.4205, 0.8125], ["Ge", 0.2397, 0.2332, 0.9414], ["O", 0.5671, 0.7032, 0.9141], ["O", 0.7977, 0.9409, 0.7064], ["Ge", 0.285, 0.6899, 0.8808], ["O", 0.2414, 0.2254, 0.6581], ["Ge", 0.7159, 0.3899, 0.8944], ["O", 0.4057, 0.6853, 0.7502], ["Ge", 0.6319, 0.1892, 0.6277], ["O", 0.7201, 0.7682, 0.6501], ["Ge", 0.9643, 0.3171, 0.6178], ["O", 0.6816, 0.3302, 0.6066], ["O", 0.178, 0.5228, 0.7899], ["Zr", 0.6466, 0.1373, 0.9385], ["Ge", 0.5941, 0.3582, 0.7961], ["O", 0.1453, 0.3991, 0.8433], ["Ge", 0.6705, 0.5753, 0.7141], ["O", 0.3189, 0.371, 0.9169], ["O", 0.0825, 0.1466, 0.8572], ["O", 0.6097, 0.6767, 0.699], ["O", 0.0939, 0.0505, 0.7039], ["O", 0.3834, 0.4155, 0.8545], ["Ge", 0.1576, 0.9671, 0.6176], ["O", 0.8284, 0.681, 0.606], ["O", 0.2977, 0.4077, 0.7654], ["Zr", 0.0124, 0.0032, 0.7864], ["O", 0.5812, 0.2159, 0.6601], ["Ge", 0.3232, 0.6825, 0.7809], ["O", 0.941, 0.0428, 0.6554], ["O", 0.6777, 0.9871, 0.6673], ["O", 0.8169, 0.6433, 0.9629], ["O", 0.6027, 0.9516, 0.8207], ["O", 0.3356, 0.5626, 0.8888], ["Zr", 0.0098, 0.3561, 0.9358], ["Ge", 0.8207, 0.8213, 0.6191], ["Zr", 0.3829, 0.5831, 0.9362], ["O", 0.3388, 0.4805, 0.7097], ["O", 0.1434, 0.8154, 0.7361], ["O", 0.3686, 0.6983, 0.6042], ["O", 0.1601, 0.5481, 0.6827], ["Ge", 0.6689, 0.8316, 0.6804], ["O", 0.854, 0.6602, 0.7141], ["Ge", 0.3315, 0.5772, 0.6825], ["O", 0.1242, 0.9408, 0.6526], ["Zr", 0.7296, 0.1392, 0.8045], ["O", 0.6472, 0.5, 0.893], ["O", 0.4039, 0.0458, 0.7406], ["Zr", 0.0665, 0.3455, 0.7649], ["Zr", 0.4985, 0.679, 0.6259], ["O", 0.4356, 0.3475, 0.8045], ["O", 0.1874, 0.3457, 0.6035], ["O", 0.6834, 0.3398, 0.9639], ["O", 0.1617, 0.8277, 0.6041], ["Ge", 0.681, 0.3174, 0.688], ["O", 0.7045, 0.534, 0.8055], ["O", 0.9979, 0.1298, 0.7516], ["Ge", 0.7037, 0.8628, 0.9285], ["O", 0.3394, 0.1971, 0.9625], ["O", 0.0232, 0.9964, 0.9625], ["Ge", 0.0039, 0.4126, 0.6978], ["O", 0.6023, 0.723, 0.852], ["O", 0.6836, 0.8381, 0.6035], ["Ge", 0.8836, 0.6418, 0.8007], ["O", 0.8871, 0.0475, 0.8105], ["O", 0.1957, 0.0138, 0.7791], ["O", 0.1718, 0.5379, 0.9293], ["O", 0.839, 0.2085, 0.9602], ["O", 0.8798, 0.2436, 0.8386], ["O", 0.5073, 0.0296, 0.9642], ["O", 0.9926, 0.5241, 0.9643], ["Ge", 0.2201, 0.3402, 0.6373], ["O", 0.1296, 0.2402, 0.8022]]}, "structure_after_r2scan": {"lattice_angstrom": [[9.567, 5.524, 0.0], [-9.567, 5.524, 0.0], [0.0, 0.0, 49.4]], "sites_fractional": [["Ga", 0.0004, 0.4983, 0.5677], ["Ga", 0.1682, 0.8295, 0.5668], ["Ga", 0.9982, 0.9972, 0.5665], ["Ga", 0.1701, 0.3334, 0.5669], ["Ga", 0.3349, 0.6677, 0.5679], ["Ga", 0.3285, 0.1608, 0.5697], ["Ga", 0.5001, 0.5014, 0.5693], ["Ga", 0.6662, 0.8325, 0.5657], ["Ga", 0.5052, 0.0042, 0.5708], ["Ga", 0.6685, 0.3321, 0.5696], ["Ga", 0.8338, 0.6671, 0.5687], ["Ga", 0.8391, 0.1661, 0.5647], ["N", 0.167, 0.6635, 0.5549], ["N", 0.3379, 0.9997, 0.5557], ["N", 0.1651, 0.1633, 0.5549], ["N", 0.3358, 0.5017, 0.5546], ["N", 0.5017, 0.8383, 0.5553], ["N", 0.498, 0.3304, 0.5575], ["N", 0.667, 0.6651, 0.5545], ["N", 0.8341, 0.9963, 0.5536], ["N", 0.6699, 0.1673, 0.5553], ["N", 0.8328, 0.4999, 0.556], ["N", 0.0009, 0.8318, 0.5544], ["N", 0.006, 0.3364, 0.5536], ["Ga", 0.1668, 0.6659, 0.5154], ["Ga", 0.3348, 0.0004, 0.5161], ["Ga", 0.1668, 0.1662, 0.5154], ["Ga", 0.3342, 0.5007, 0.5155], ["Ga", 0.5, 0.8349, 0.5157], ["Ga", 0.4995, 0.333, 0.5167], ["Ga", 0.6667, 0.6659, 0.5154], ["Ga", 0.8336, 0.9992, 0.5145], ["Ga", 0.6659, 0.1664, 0.5157], ["Ga", 0.833, 0.5001, 0.516], ["Ga", 0.9997, 0.8326, 0.5153], ["Ga", 0.0017, 0.3347, 0.5148], ["N", 0.0, 0.5, 0.5024], ["N", 0.1667, 0.8333, 0.5024], ["N", 0.0, 0.0, 0.5024], ["N", 0.1667, 0.3333, 0.5024], ["N", 0.3333, 0.6667, 0.5024], ["N", 0.3333, 0.1667, 0.5024], ["N", 0.5, 0.5, 0.5024], ["N", 0.6667, 0.8333, 0.5024], ["N", 0.5, 0.0, 0.5024], ["N", 0.6667, 0.3333, 0.5024], ["N", 0.8333, 0.6667, 0.5024], ["N", 0.8333, 0.1667, 0.5024], ["Ga", 0.0, 0.5, 0.4628], ["Ga", 0.1667, 0.8333, 0.4628], ["Ga", 0.0, 0.0, 0.4628], ["Ga", 0.1667, 0.3333, 0.4628], ["Ga", 0.3333, 0.6667, 0.4628], ["Ga", 0.3333, 0.1667, 0.4628], ["Ga", 0.5, 0.5, 0.4628], ["Ga", 0.6667, 0.8333, 0.4628], ["Ga", 0.5, 0.0, 0.4628], ["Ga", 0.6667, 0.3333, 0.4628], ["Ga", 0.8333, 0.6667, 0.4628], ["Ga", 0.8333, 0.1667, 0.4628], ["N", 0.1667, 0.6667, 0.4499], ["N", 0.3333, 1.0, 0.4499], ["N", 0.1667, 0.1667, 0.4499], ["N", 0.3333, 0.5, 0.4499], ["N", 0.5, 0.8333, 0.4499], ["N", 0.5, 0.3333, 0.4499], ["N", 0.6667, 0.6667, 0.4499], ["N", 0.8333, 1.0, 0.4499], ["N", 0.6667, 0.1667, 0.4499], ["N", 0.8333, 0.5, 0.4499], ["N", 0.0, 0.8333, 0.4499], ["N", 1.0, 0.3333, 0.4499], ["Ga", 0.1667, 0.6667, 0.4102], ["Ga", 0.3333, 1.0, 0.4102], ["Ga", 0.1667, 0.1667, 0.4102], ["Ga", 0.3333, 0.5, 0.4102], ["Ga", 0.5, 0.8333, 0.4102], ["Ga", 0.5, 0.3333, 0.4102], ["Ga", 0.6667, 0.6667, 0.4102], ["Ga", 0.8333, 1.0, 0.4102], ["Ga", 0.6667, 0.1667, 0.4102], ["Ga", 0.8333, 0.5, 0.4102], ["Ga", 0.0, 0.8333, 0.4102], ["Ga", 1.0, 0.3333, 0.4102], ["N", 0.0, 0.5, 0.3973], ["N", 0.1667, 0.8333, 0.3973], ["N", 0.0, 0.0, 0.3973], ["N", 0.1667, 0.3333, 0.3973], ["N", 0.3333, 0.6667, 0.3973], ["N", 0.3333, 0.1667, 0.3973], ["N", 0.5, 0.5, 0.3973], ["N", 0.6667, 0.8333, 0.3973], ["N", 0.5, 0.0, 0.3973], ["N", 0.6667, 0.3333, 0.3973], ["N", 0.8333, 0.6667, 0.3973], ["N", 0.8333, 0.1667, 0.3973], ["Ga", 0.0, 0.5, 0.3577], ["Ga", 0.1667, 0.8333, 0.3577], ["Ga", 0.0, 0.0, 0.3577], ["Ga", 0.1667, 0.3333, 0.3577], ["Ga", 0.3333, 0.6667, 0.3577], ["Ga", 0.3333, 0.1667, 0.3577], ["Ga", 0.5, 0.5, 0.3577], ["Ga", 0.6667, 0.8333, 0.3577], ["Ga", 0.5, 0.0, 0.3577], ["Ga", 0.6667, 0.3333, 0.3577], ["Ga", 0.8333, 0.6667, 0.3577], ["Ga", 0.8333, 0.1667, 0.3577], ["N", 0.1667, 0.6667, 0.3447], ["N", 0.3333, 1.0, 0.3447], ["N", 0.1667, 0.1667, 0.3447], ["N", 0.3333, 0.5, 0.3447], ["N", 0.5, 0.8333, 0.3447], ["N", 0.5, 0.3333, 0.3447], ["N", 0.6667, 0.6667, 0.3447], ["N", 0.8333, 1.0, 0.3447], ["N", 0.6667, 0.1667, 0.3447], ["N", 0.8333, 0.5, 0.3447], ["N", 0.0, 0.8333, 0.3447], ["N", 1.0, 0.3333, 0.3447], ["H", 0.3333, 1.0, 0.3241], ["H", 0.1667, 0.1667, 0.3241], ["H", 0.3333, 0.5, 0.3241], ["H", 0.5, 0.8333, 0.3241], ["H", 0.6667, 0.6667, 0.3241], ["H", 0.6667, 0.1667, 0.3241], ["H", 0.8333, 0.5, 0.3241], ["H", 0.0, 0.8333, 0.3241], ["H", 1.0, 0.3333, 0.3241], ["Ga", 0.001, 0.5045, 0.0026], ["Ga", 0.1685, 0.8366, 0.0025], ["Ga", 0.9989, 0.9952, 0.9989], ["Ga", 0.1651, 0.3299, 0.9997], ["Ga", 0.3331, 0.6695, 0.0004], ["Ga", 0.3319, 0.167, 0.9996], ["Ga", 0.495, 0.5008, 0.9987], ["Ga", 0.6656, 0.8337, 0.999], ["Ga", 0.4953, 0.9981, 0.0006], ["Ga", 0.6618, 0.3294, 0.0017], ["Ga", 0.8288, 0.6648, 0.0001], ["Ga", 0.8317, 0.1692, 0.9984], ["N", 0.167, 0.6675, 0.0144], ["N", 0.3346, 0.0056, 0.0142], ["N", 0.1635, 0.1643, 0.0126], ["N", 0.3274, 0.4983, 0.0129], ["N", 0.5006, 0.8342, 0.0131], ["N", 0.4979, 0.3356, 0.0126], ["N", 0.6633, 0.6659, 0.0125], ["N", 0.8342, 0.0028, 0.0113], ["N", 0.6664, 0.1653, 0.0133], ["N", 0.8305, 0.4987, 0.0136], ["N", 0.9958, 0.8297, 0.0131], ["N", 0.9998, 0.3339, 0.0119], ["Ga", 0.1675, 0.6669, 0.0533], ["Ga", 0.3343, 0.0016, 0.053], ["Ga", 0.1663, 0.1662, 0.0522], ["Ga", 0.3325, 0.4998, 0.0523], ["Ga", 0.5004, 0.8336, 0.0524], ["Ga", 0.4993, 0.3339, 0.0522], ["Ga", 0.6658, 0.6664, 0.0521], ["Ga", 0.8334, 0.0004, 0.0516], ["Ga", 0.6669, 0.1662, 0.0526], ["Ga", 0.8327, 0.5002, 0.053], ["Ga", 0.999, 0.8329, 0.0526], ["Ga", 0.0001, 0.3327, 0.0522], ["N", 0.0, 0.5, 0.0655], ["N", 0.1667, 0.8333, 0.0655], ["N", 0.0, 0.0, 0.0655], ["N", 0.1667, 0.3333, 0.0655], ["N", 0.3333, 0.6667, 0.0655], ["N", 0.3333, 0.1667, 0.0655], ["N", 0.5, 0.5, 0.0655], ["N", 0.6667, 0.8333, 0.0655], ["N", 0.5, 0.0, 0.0655], ["N", 0.6667, 0.3333, 0.0655], ["N", 0.8333, 0.6667, 0.0655], ["N", 0.8333, 0.1667, 0.0655], ["Ga", 0.0, 0.5, 0.1051], ["Ga", 0.1667, 0.8333, 0.1051], ["Ga", 0.0, 0.0, 0.1051], ["Ga", 0.1667, 0.3333, 0.1051], ["Ga", 0.3333, 0.6667, 0.1051], ["Ga", 0.3333, 0.1667, 0.1051], ["Ga", 0.5, 0.5, 0.1051], ["Ga", 0.6667, 0.8333, 0.1051], ["Ga", 0.5, 0.0, 0.1051], ["Ga", 0.6667, 0.3333, 0.1051], ["Ga", 0.8333, 0.6667, 0.1051], ["Ga", 0.8333, 0.1667, 0.1051], ["N", 0.1667, 0.6667, 0.1181], ["N", 0.3333, 1.0, 0.1181], ["N", 0.1667, 0.1667, 0.1181], ["N", 0.3333, 0.5, 0.1181], ["N", 0.5, 0.8333, 0.1181], ["N", 0.5, 0.3333, 0.1181], ["N", 0.6667, 0.6667, 0.1181], ["N", 0.8333, 1.0, 0.1181], ["N", 0.6667, 0.1667, 0.1181], ["N", 0.8333, 0.5, 0.1181], ["N", 0.0, 0.8333, 0.1181], ["N", 1.0, 0.3333, 0.1181], ["Ga", 0.1667, 0.6667, 0.1577], ["Ga", 0.3333, 1.0, 0.1577], ["Ga", 0.1667, 0.1667, 0.1577], ["Ga", 0.3333, 0.5, 0.1577], ["Ga", 0.5, 0.8333, 0.1577], ["Ga", 0.5, 0.3333, 0.1577], ["Ga", 0.6667, 0.6667, 0.1577], ["Ga", 0.8333, 1.0, 0.1577], ["Ga", 0.6667, 0.1667, 0.1577], ["Ga", 0.8333, 0.5, 0.1577], ["Ga", 0.0, 0.8333, 0.1577], ["Ga", 1.0, 0.3333, 0.1577], ["N", 0.0, 0.5, 0.1707], ["N", 0.1667, 0.8333, 0.1707], ["N", 0.0, 0.0, 0.1707], ["N", 0.1667, 0.3333, 0.1707], ["N", 0.3333, 0.6667, 0.1707], ["N", 0.3333, 0.1667, 0.1707], ["N", 0.5, 0.5, 0.1707], ["N", 0.6667, 0.8333, 0.1707], ["N", 0.5, 0.0, 0.1707], ["N", 0.6667, 0.3333, 0.1707], ["N", 0.8333, 0.6667, 0.1707], ["N", 0.8333, 0.1667, 0.1707], ["Ga", 0.0, 0.5, 0.2103], ["Ga", 0.1667, 0.8333, 0.2103], ["Ga", 0.0, 0.0, 0.2103], ["Ga", 0.1667, 0.3333, 0.2103], ["Ga", 0.3333, 0.6667, 0.2103], ["Ga", 0.3333, 0.1667, 0.2103], ["Ga", 0.5, 0.5, 0.2103], ["Ga", 0.6667, 0.8333, 0.2103], ["Ga", 0.5, 0.0, 0.2103], ["Ga", 0.6667, 0.3333, 0.2103], ["Ga", 0.8333, 0.6667, 0.2103], ["Ga", 0.8333, 0.1667, 0.2103], ["N", 0.1667, 0.6667, 0.2233], ["N", 0.3333, 1.0, 0.2233], ["N", 0.1667, 0.1667, 0.2233], ["N", 0.3333, 0.5, 0.2233], ["N", 0.5, 0.8333, 0.2233], ["N", 0.5, 0.3333, 0.2233], ["N", 0.6667, 0.6667, 0.2233], ["N", 0.8333, 1.0, 0.2233], ["N", 0.6667, 0.1667, 0.2233], ["N", 0.8333, 0.5, 0.2233], ["N", 0.0, 0.8333, 0.2233], ["N", 1.0, 0.3333, 0.2233], ["H", 0.3333, 1.0, 0.2439], ["H", 0.1667, 0.1667, 0.2439], ["H", 0.3333, 0.5, 0.2439], ["H", 0.5, 0.8333, 0.2439], ["H", 0.6667, 0.6667, 0.2439], ["H", 0.6667, 0.1667, 0.2439], ["H", 0.8333, 0.5, 0.2439], ["H", 0.0, 0.8333, 0.2439], ["H", 1.0, 0.3333, 0.2439], ["O", 0.7939, 0.2149, 0.6423], ["O", 0.6274, 0.2161, 0.8133], ["O", 0.5268, 0.0277, 0.609], ["Ge", 0.8387, 0.1142, 0.6657], ["O", 0.3316, 0.681, 0.9634], ["O", 0.647, 0.1792, 0.7148], ["O", 0.052, 0.3245, 0.6455], ["O", 0.5977, 0.3993, 0.6968], ["Zr", 0.1876, 0.2963, 0.8801], ["O", 0.6415, 0.0607, 0.7665], ["O", 0.8526, 0.8697, 0.9148], ["O", 0.5747, 0.2834, 0.7615], ["Ge", 0.5101, 0.764, 0.8341], ["O", 0.0212, 0.2839, 0.9], ["Zr", 0.9796, 0.4354, 0.8462], ["O", 0.3243, 0.7817, 0.9089], ["O", 0.4148, 0.6274, 0.8089], ["O", 0.663, 0.8187, 0.9625], ["O", 0.3421, 0.4929, 0.6515], ["O", 0.202, 0.8452, 0.9672], ["O", 0.5781, 0.5363, 0.7448], ["O", 0.8061, 0.3834, 0.8657], ["O", 0.2877, 0.1197, 0.6064], ["O", 0.4613, 0.7304, 0.6721], ["O", 0.4511, 0.4988, 0.9631], ["Zr", 0.524, 0.5513, 0.8793], ["O", 0.9888, 0.9613, 0.6062], ["Ge", 0.0154, 0.9242, 0.93], ["O", 0.8512, 0.4324, 0.9206], ["O", 0.8994, 0.261, 0.7852], ["O", 0.9235, 0.7801, 0.8017], ["Ge", 0.9535, 0.7066, 0.741], ["O", 0.5967, 0.2099, 0.9071], ["O", 0.3798, 0.7706, 0.8527], ["O", 0.107, 0.5842, 0.8719], ["O", 0.9973, 0.4761, 0.6049], ["O", 0.9634, 0.5506, 0.8182], ["Ge", 0.4079, 0.5111, 0.7433], ["Ge", 0.5673, 0.1343, 0.7468], ["O", 0.1386, 0.0982, 0.9166], ["Ge", 0.2563, 0.8971, 0.7612], ["O", 0.9247, 0.8508, 0.7487], ["O", 0.0332, 0.404, 0.7329], ["Ge", 0.0891, 0.0562, 0.6686], ["O", 0.8897, 0.575, 0.7647], ["O", 0.678, 0.9898, 0.9189], ["O", 0.8946, 0.1693, 0.5996], ["Zr", 0.1771, 0.7234, 0.9382], ["O", 0.5116, 0.5373, 0.6057], ["Ge", 0.8226, 0.4903, 0.9526], ["O", 0.1427, 0.3004, 0.9599], ["O", 0.0582, 0.7976, 0.9215], ["Ge", 0.9381, 0.9837, 0.7249], ["O", 0.8556, 0.4065, 0.6859], ["Ge", 0.9989, 0.1614, 0.8314], ["O", 0.2936, 0.7987, 0.7848], ["O", 0.9386, 0.2119, 0.6934], ["Zr", 0.307, 0.3917, 0.8143], ["Ge", 0.2382, 0.2255, 0.9418], ["O", 0.5632, 0.6901, 0.9139], ["O", 0.784, 0.9189, 0.7076], ["Ge", 0.2816, 0.6744, 0.8805], ["O", 0.2259, 0.2197, 0.6594], ["Ge", 0.7137, 0.3714, 0.894], ["O", 0.4014, 0.6636, 0.7522], ["Ge", 0.6179, 0.1791, 0.6278], ["O", 0.7148, 0.762, 0.65], ["Ge", 0.9428, 0.3164, 0.6188], ["O", 0.6846, 0.3233, 0.6068], ["O", 0.1657, 0.4929, 0.7906], ["Zr", 0.6435, 0.1256, 0.9388], ["Ge", 0.5778, 0.322, 0.7964], ["O", 0.1424, 0.3745, 0.8437], ["Ge", 0.6645, 0.5574, 0.7136], ["O", 0.3189, 0.3607, 0.9169], ["O", 0.0794, 0.1232, 0.858], ["O", 0.6041, 0.654, 0.6969], ["O", 0.0793, 0.0258, 0.7033], ["O", 0.3787, 0.3936, 0.8557], ["Ge", 0.1534, 0.9596, 0.6174], ["O", 0.8259, 0.6809, 0.6059], ["O", 0.2963, 0.3856, 0.7662], ["Zr", 0.004, 0.969, 0.7863], ["O", 0.5694, 0.204, 0.6603], ["Ge", 0.3118, 0.6522, 0.7824], ["O", 0.9313, 0.0319, 0.6542], ["O", 0.6689, 0.974, 0.6684], ["O", 0.8156, 0.6357, 0.9623], ["O", 0.5997, 0.9172, 0.8178], ["O", 0.3313, 0.5472, 0.8886], ["Zr", 0.0057, 0.3461, 0.9354], ["Ge", 0.8167, 0.8201, 0.6192], ["Zr", 0.3787, 0.5739, 0.9365], ["O", 0.3347, 0.4654, 0.7105], ["O", 0.1324, 0.7797, 0.7373], ["O", 0.3659, 0.6918, 0.6043], ["O", 0.1538, 0.532, 0.6842], ["Ge", 0.6588, 0.8158, 0.6809], ["O", 0.8481, 0.642, 0.7125], ["Ge", 0.3264, 0.5632, 0.6835], ["O", 0.1179, 0.9334, 0.6521], ["Zr", 0.7233, 0.1106, 0.804], ["O", 0.6486, 0.4844, 0.8926], ["O", 0.3926, 0.0069, 0.7403], ["Zr", 0.0631, 0.3163, 0.7653], ["Zr", 0.4944, 0.6722, 0.6264], ["O", 0.4208, 0.3084, 0.8065], ["O", 0.2163, 0.3367, 0.6028], ["O", 0.6807, 0.3322, 0.9639], ["O", 0.1553, 0.8191, 0.6037], ["Ge", 0.671, 0.2962, 0.6889], ["O", 0.6887, 0.4993, 0.8048], ["O", 0.9909, 0.1002, 0.7522], ["Ge", 0.6989, 0.8504, 0.9286], ["O", 0.3352, 0.1843, 0.9626], ["O", 0.0152, 0.9879, 0.9623], ["Ge", 0.9982, 0.3939, 0.6987], ["O", 0.5995, 0.6974, 0.8519], ["O", 0.6812, 0.8396, 0.6038], ["Ge", 0.8674, 0.603, 0.7992], ["O", 0.8838, 0.0128, 0.8112], ["O", 0.19, 0.9862, 0.7792], ["O", 0.167, 0.5269, 0.9285], ["O", 0.8364, 0.2004, 0.9602], ["O", 0.8751, 0.2136, 0.8382], ["O", 0.5049, 0.0165, 0.9641], ["O", 0.9907, 0.5173, 0.9639], ["Ge", 0.2113, 0.3337, 0.6369], ["O", 0.1231, 0.2135, 0.8026]]}, "definitions": "The barrier for holes is the channel's valence edge less the insulator's, and that for electrons is the insulator's conduction edge less the channel's. By our own rule, the glass's valence edge passes over one filled level for every 20 anions, which in oxides usually puts it 0.2 to 0.7 eV under the highest, and with nitrogen can put it further. Its conduction edge passes over up to as many empty levels that are spread over fewer than ten atoms.", "run_times": ["r²SCAN and HSE06 on the channel's crystal (4 atoms): 11 s on 16 vCPUs (Intel Xeon).", "melt, quench and vibrations of the glass with PET-MAD, 6 runs (111 atoms): 2,036 to 2,471 s each on 4 vCPUs (AMD EPYC).", "r²SCAN relaxation of the glass in the DFT code, 6 runs (111 atoms): 193 to 718 s each on 16 vCPUs (AMD EPYC, Intel Xeon).", "levels of the glass in the DFT code, once with HSE06 and twice with dielectric-dependent PBE0, 6 runs (111 atoms): 294 to 1,999 s each on 16 vCPUs (AMD EPYC, Intel Xeon).", "melt and quench of the insulator on the channel with PET-MAD, 10 runs (297 atoms): 1,372 to 2,050 s each on 16 vCPUs (AMD EPYC).", "r²SCAN relaxation of the stack in the DFT code, 10 runs (387 atoms): 404 to 2,737 s each on 16 vCPUs (AMD EPYC, Intel Xeon)."]}